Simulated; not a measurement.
{"formula": "NiIr5S8", "space_group": "F-43m", "property": "plasma frequency and Fermi velocity", "method": {"name": "r²SCAN", "program": "The DFT code and BoltzTraP2 26.3.1", "known_error": "In our tests on 28 metals, its plasma frequencies missed the measured ones by 13% in the median and were mostly too high, most of all in the magnets Fe and FeSn, at 1.7 and 2.6 times the measured."}, "notes": ["BoltzTraP2 interpolated the bands from 220 irreducible k-points. The sums over the Fermi surface are at 300 K, without spin–orbit coupling. The plasma frequency is Drude's, unscreened. All electrons are taken to have one mean free path λ, which isn't calculated. Correlations that make electrons heavier are left out."], "values": {"plasma_frequency_eV": 2.91, "rms_fermi_velocity_1e5_m_per_s": 3.22, "resistivity_times_mean_free_path_1e-16_ohm_m2": 19.7}, "structure": {"cell": {"a": 9.768}, "sites": [["Ni", "4a", 0, 0, 0], ["Ir", "4c", 0.25, 0.25, 0.25], ["Ir", "16e", 0.6272, 0.6272, 0.6272], ["S", "16e", 0.3841, 0.3841, 0.3841], ["S", "16e", 0.8695, 0.8695, 0.8695]], "relaxed_in": "r²SCAN", "starting_structure": "a calculated one from the Alexandria database"}, "ground_state": {"method": "r²SCAN", "program": "dft", "energy_above_hull_meV_per_atom": 80, "magnetic_order": "none"}, "notes_on_the_results": {"notes": ["On their own k-mesh, these sums have 0.52 states per eV and atom at the Fermi level."]}, "run_times": {"this_property": ["r²SCAN single point with band energies, 2 runs (14 atoms, 6×6×6 k-mesh): 21 s (bands at 20 k-points) and 28 s (bands at 45 k-points) on 4 vCPUs (AMD EPYC).", "r²SCAN single point with band energies, 5 runs (14 atoms, 6×6×6 k-mesh): from 13 s (bands at 104 k-points) to 43 s (bands at 320 k-points) on 16 vCPUs (AMD EPYC), summing to 2.5 min.", "BoltzTraP2, band interpolation and Boltzmann transport, 4 runs (14 atoms): from 3 s (5 bands, 20 irreducible k-points) to 3 s (6 bands, 220 irreducible k-points) on 4 vCPUs (AMD EPYC), summing to 12 s.", "Together these used 44 vCPU-minutes."]}}